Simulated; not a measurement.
{"formula": "NaLi3Ti2O6", "space_group": "C2/m", "property": "orbital make-up of the electronic states", "method": {"name": "r²SCAN, with Löwdin's projections of the states", "program": "our DFT code", "known_error": "In our tests on 61 crystals, our DFT code and VASP agreed within 0.05 eV on a centre and 1 point on a share nine times in ten, but another choice of orbitals often changes a share by 10 to 60% of itself, and typically moves a centre by 0.1 eV, or by 0.3 for an early metal's d and 0.7 for a metal's p."}, "notes": ["Our DFT code projects the states on free atoms' orbitals, made orthogonal by Löwdin's method, and our own script averages over energy, so counts and shares are approximate.", "A shell's centre is the mean energy of the middle 80% of its filled states, over all its element's atoms, and its marks are the means around their 10% and 90% points. Its count includes its share of the bonds, so a formally empty shell has one too.", "What a shell has below the lowest energy that is counted, as in the 2s bands of N, O and F, is left out, so its count can be short.", "Energies are from the valence-band top, and states are counted down to −12 eV. A shell may have gaps between its marks, so its centre is a mean and needn't be a level. Weight in a distant band can pull a mark far out, and the centre too.", "The shares of the highest filled and the lowest empty state are means over any states that are degenerate with them. Those within 0.3 eV can differ, since a flatter band nearby can outweigh that state.", "The rest of the states lies in shells that aren't named, such as most elements' outer s, or in no orbital, as between the atoms. Most metals' empty p shells aren't projected on, so their neighbours' counts and shares take in part of that weight.", "The remaining notes are on the crystal's structure and ground state.", "In a wide-gap oxide of Ti, V, Nb, Ta, Mo or W, the gap in r²SCAN is typically 0 to 15% below the measured edge of absorption, by our tests."], "values": {"filled_shells": {"Ti 3d": {"electrons_per_atom": 2.0, "centre_eV": -2.93, "lower_mark_eV": -3.9, "upper_mark_eV": -1.4}, "O 2p": {"electrons_per_atom": 5.1, "centre_eV": -1.93, "lower_mark_eV": -3.6, "upper_mark_eV": -0.4}}, "shares_within_0.3_eV_of_the_valence_band_top_percent": {"O 2p": 97, "Ti 3d": 1, "the rest": 2}, "shares_within_0.3_eV_of_the_conduction_band_bottom_percent": {"Ti 3d": 83, "O 2p": 15, "the rest": 3}, "shares_of_the_highest_filled_state_percent": {"O 2p": 98, "the rest": 1}, "shares_of_the_lowest_empty_state_percent": {"Ti 3d": 80, "O 2p": 16, "the rest": 4}}, "structure": {"cell": {"a": 5.096, "b": 8.9, "c": 5.327, "beta": 110.77}, "sites": [["Na", "2a", 0, 0, 0], ["Li", "2d", 0, 0.5, 0.5], ["Li", "4g", 0, 0.3367, 0], ["Ti", "4h", 0, 0.1677, 0.5], ["O", "4i", 0.2307, 0, 0.7133], ["O", "8j", 0.2405, 0.1845, 0.28]], "relaxed_in": "r²SCAN", "starting_structure": "a calculated one from the Open Quantum Materials Database"}, "ground_state": {"method": "r²SCAN", "program": "our DFT code", "energy_above_hull_meV_per_atom": 19, "magnetic_order": "none"}, "run_times": {"this_property": ["Our DFT code, r²SCAN single point with density of states (12 atoms, 180 k-points, 1,859-point k-mesh for the density of states): 13 s on 16 vCPUs (Intel Xeon)."]}}